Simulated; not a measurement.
{"formula": "KBaI3", "space_group": "Cmcm", "property": "spin–orbit splittings at the band edges", "method": {"name": "r²SCAN with spin–orbit coupling", "program": "dft", "known_error": "In our tests on 11 semiconductors with no atom heavier than tellurium, r²SCAN's split-off energies were typically 5% under the measured ones (in Carrier and Wei, arXiv:cond-mat/0403409), while its gaps are usually too narrow, and its spin splittings have had only one test against measurement (Sakano et al., arXiv:1205.3005)."}, "notes": ["The bands, and so the gap, were made self-consistent with spin–orbit coupling, with no atom moved.", "The crystal has an inversion, which with time reversal keeps every level twofold, so no band's spins are split.", "Coordinates of k are in the reciprocal axes of the conventional cell.", "The remaining notes are on the crystal's structure and ground state.", "The gap of a halide in r²SCAN+rVV10 is typically 25 to 35% too narrow, by our tests.", "With spin–orbit coupling a gap in r²SCAN+rVV10 is usually too narrow, so it needn't be nearer the real one than the gap without."], "structure": {"cell": {"a": 4.861, "b": 15.57, "c": 12.283}, "sites": [["K", "4c", 0, 0.2468, 0.25], ["Ba", "4a", 0, 0, 0], ["I", "4c", 0, 0.9074, 0.25], ["I", "8f", 0, 0.3543, 0.5694]], "relaxed_in": "r²SCAN+rVV10", "starting_structure": "a guess, made by putting other elements into another crystal's structure, and relaxing or resizing it with learned potentials"}, "values": {"r²SCAN_gap_without_the_coupling_eV": 3.93, "r²SCAN_gap_with_the_coupling_eV": 3.7, "valence_top_at": "Γ", "conduction_bottom_at": "zone-boundary point k = (0, 1, 0)", "valence_spin_splitting_meV": 0, "valence_spin_splitting_coefficient_α_eV_Å": 0, "conduction_spin_splitting_meV": 0, "conduction_spin_splitting_coefficient_α_eV_Å": 0}, "ground_state": {"method": "r²SCAN+rVV10", "program": "dft", "energy_above_hull_meV_per_atom": 53, "magnetic_order": "none"}, "notes_on_the_results": {"notes": ["Without the coupling, neither edge is a threefold level that lies clear of the other bands, so no split-off energy is given.", "The remaining notes are on the crystal's structure and ground state.", "Another structure of this formula, one from Alexandria in space group Pnma, lies 37 meV per atom below the crystal."]}, "run_times": {"this_property": ["r²SCAN single point, 2 runs (10 atoms): 5 s (24 k-points) and 19 s (96 k-points) on 4 vCPUs.", "r²SCAN single point with band energies, 3 runs (10 atoms, 24 k-points): from 13 s (bands at 7 k-points) to 38 s (bands at 44 k-points) on 4 vCPUs (Intel Xeon), summing to 73 s.", "r²SCAN+SOC single point with band energies (10 atoms, 24 k-points, with a search for the band edges over many further k-points): 30 s on 16 vCPUs (Intel Xeon).", "Together these used 14 vCPU-minutes."]}}